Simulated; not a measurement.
{"formula": "Pb2ZrTiO6", "space_group": "P4mm", "property": "point defect", "of": {"defect": "Pb on Zr's site"}, "method": {"name": "HSE06 supercell at one k-point, with the atoms held where r²SCAN left them after a search in PBEsol, and corrected for its size", "program": "VASP 6.6.1, with our DFT code for the band gap and the permittivities, and pydefect 0.10.1 for the correction", "known_error": "This sort of defect wasn't checked systematically, but donors' levels deeper than 0.1 eV were 0.3 eV from measured ones on average, and anion vacancies' 0.5 eV."}, "notes": ["Charges from +2 to −2 were calculated, in a supercell of 80 atoms whose images lie 11.3 Å apart. There, at one mean-value k-point, away from Γ, VASP relaxed 16 defect structures with PBEsol, and then, with r²SCAN, the best at each charge that the defect held. A relaxation stops, often at its first step in the second functional, once it is predicted to gain under 4 meV more in the first or 8 meV in the second, and that gain is counted. One that runs out of steps may have up to 50 meV left. The size correction (after Kumagai and Oba) uses a static permittivity of 20 to 161 by axis.", "An electron that might trap itself beside it wasn't sought. Only the nearest neighbours are listed, so longer bonds may be left out.", "In such a compound of Pb and Ti, HSE06's gap may be too wide as well as too narrow, and the levels' depths err with it.", "The remaining notes are on the crystal's structure and ground state.", "The gap in r²SCAN is typically 20 to 30% too narrow, by our tests.", "With spin–orbit coupling a gap in r²SCAN is usually too narrow, so it needn't be nearer the real one than the gap without."], "structure": {"cell": {"a": 5.646, "c": 4.324}, "sites": [["Pb", "2c", 0.5, 0, 0], ["Zr", "1a", 0, 0, 0.4384], ["Ti", "1b", 0.5, 0.5, 0.4486], ["O", "1a", 0, 0, 0.8948], ["O", "1b", 0.5, 0.5, 0.8516], ["O", "4d", 0.2584, 0.2584, 0.3537]], "relaxed_in": "r²SCAN", "starting_structure": "a calculated one from the Materials Project"}, "values": {"host_band_gap_eV": 3.47, "stable_charges": [0, -2], "transition_levels": [{"charges": "0/-2", "above_valence_band_eV": 2.11, "below_conduction_band_eV": 1.37}]}, "ground_state": {"method": "r²SCAN", "program": "our DFT code", "energy_above_hull_meV_per_atom": 21, "magnetic_order": "none"}, "notes_on_the_results": {"notes": ["VASP then ran HSE06 on three of the defect's structures and on the perfect cell, with the atoms held. Those are the states that were stable in r²SCAN or might become so, and the hybrid hasn't tested any other charge. The valence-band top is the perfect cell's highest level, moved by r²SCAN's step from its k-point to the true top, and the gap of 3.5 eV is HSE06's by our DFT code. These values leave out spin–orbit coupling, which narrows the ground state's gap by 0.18 eV.", "As the Fermi level rises through the gap, the defect's charge goes from 0 to −2. (0/−2) lies 2.11 eV above the valence-band top and 1.37 eV below the conduction-band bottom. It takes more than one electron at once (negative U), and there the charge −1 lies 0.34 eV higher. No positive state was found to be stable in the gap.", "Counting from the valence-band top, the study from r²SCAN's energies, in the same gap, has (0/−2) at 2.04 eV.", "At a charge of 0, it has 6 O at 2.07 to 2.33 Å, where Zr had 6 O at 1.97 to 2.35 Å. At a charge of −2, it has 5 O at 2.28 to 2.37 Å, where Zr had 6 O at 1.97 to 2.35 Å (of which 1 O is now 2.79 Å away), and lies 0.3 Å off the site, and 2 O atoms have moved 0.7 to 0.9 Å away from the defect's site."]}, "run_times": {"this_property": ["Our DFT code, r²SCAN single point (10 atoms, 72 k-points): 4 s on 4 vCPUs (AMD EPYC 9R45).", "Our DFT code, HSE06 single point with band energies (10 atoms, 64 k-points, bands at 2 k-points): 24 s on 16 vCPUs (Intel Xeon 6975P-C).", "Our DFT code, r²SCAN single point with band energies (10 atoms, 175 k-points, bands at 4 k-points): 6 s on 4 vCPUs (AMD EPYC).", "Our DFT code, r²SCAN DFPT Γ-point phonons, permittivity and Born charges with their ground state (10 atoms, 72 k-points, further k-points of its own for the field's response): 61 s on 4 vCPUs (Intel Xeon 6975P-C).", "Our DFT code, r²SCAN DFPT Γ-point phonons with their ground state (10 atoms, 250 k-points): 62 s on 4 vCPUs (Intel Xeon 6975P-C).", "pydefect, finite-size charge corrections, 25 runs: 2 to 7 s each on 4 vCPUs, summing to 89 s.", "Its runs, timed or not, include those on the perfect crystal, and the semilocal search for the defect's structures."]}}